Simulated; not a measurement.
{"film": "amorphous InGaZnO₄ (cooled at 3 K/ps)", "defect": "one H in an oxygen vacancy", "method": "Plane-wave PAW DFT in VASP 6.6.1, with the potentials In_d, Ga_d_GW, Zn, O and H, at 450 eV, in a periodic amorphous cell of about 72 metal atoms, made self-consistent at the one k-point (¼, ¼, ¼). Each run begins with a rough one in PBEsol, which in a charged cell gives a BRMIX warning, as it starts from neutral atoms. Every run is a single point at a structure that r²SCAN relaxed in our DFT code, in a cell that a learned potential had quenched. A defect's structure is a minimum from a search about one site. It needn't be the lowest there, nor its charge the stable one. The cell has one defect for about 100 O, and a uniform background cancels any charge. Its O are matched to the perfect film's by the least movement, which also names any vacant site, and a distance from the defect is from the nearest of that site and its H. r²SCAN and LAK are meta-GGAs, and HSE06 is a screened hybrid. A shift is a core electron's binding energy, as XPS sees it, less its element's mean in the perfect cell. An initial-state shift has no hole, and is that of the depth of r²SCAN's 1s level, for the metals too. A shift with the hole comes from the cost in total energy of taking an electron from one atom's O 1s, In 3d, Ga 2p or Zn 2p shell and out of the cell, while the valence electrons relax, without spin, and the atoms and the other core electrons are held. That cost less the 1s level's depth is set against its mean over eight O, or two atoms of that metal, drawn at random from the perfect cell, and the difference is added to the initial-state shift. A defect's cell is aligned with the perfect one on the levels of the half of the atoms that lie furthest from the defect. The atoms described are any hydroxyl's O, the nearest metal to any H on metal and, where electrons are trapped, the nearby metal or pair of metals whose spheres gain most s electrons in r²SCAN. Beside an H, those must also match the metals that hold the electrons in our DFT code. If that leaves no O or no metal, the most changed one is added, which is that within 4 Å whose 1s level the defect moves most, up or down. In, Ga and Zn count as bonded to O within 2.65, 2.35 and 2.5 Å, and to H within 2.45, 2.2 and 2.25, and H to O within 1.3.", "film's_making": "The film is modelled by 8 cubic, periodic and stoichiometric cells of 168 atoms, with no surface and no hydrogen of their own. A learned potential cooled each from a melt, at 3 K/ps from 1,900 to 700 K, at no pressure. r²SCAN relaxed the cells to zero pressure, though a cube keeps a shear stress of about 1 GPa, and aged them: it put a vacancy (neutral, and +2) or a proton at each O, or a hydride beside each metal atom, relaxed, undid that and relaxed again, and kept any form that was over 0.04 eV lower with no O–O or metal–metal bond. A wider search can still find lower ones. A sputtered or ALD film isn't made so, and its structure may differ.", "known_errors": "An initial-state shift can have the wrong sign beside a defect: in our first 450 or so defects, r²SCAN's hole added 0.4 to 1.0 eV at a hydroxyl, and took 0.3 to 1.0 eV from a metal with trapped electrons, 0.2 ± 0.1 from a hydride's metal and 0.1 ± 0.2 from an O beside a vacancy. Beside a charged defect that was alone, with no free carriers, the shifts would be roughly 0.2 eV higher for each positive charge and lower for each negative one, which can be 100% of them, and that isn't added. The few drawn atoms leave the zero of the shifts with a hole unsure by about 0.04 eV, or 8% of a shift of 0.5 eV. In five defects' cells, a cutoff of 600 eV or four k-points moved r²SCAN's shifts by at most 0.01 eV, or 2% of their mean size. Between gases, such shifts were within about 5% of those of PySCF with all electrons, though each metal had only two or three gases. No larger cell was tried, and no second code has repeated a film.", "lab_check": "Against hydroxyls' measured O 1s shifts in eight crystalline hydroxides and oxyhydroxides, r²SCAN's were 14% (0.16 eV) off on average, mostly too small, which passes our bar of 25%. LAK's and HSE06's were 12% off. In amorphous InGaZnO₄, ZnGa₂O₄ and ZnAl₂O₄, seven separations of O 1s from a metal's line, less the same in that metal's own oxide, were 92% (0.23 eV) off in r²SCAN, which misses that bar, though the sources themselves scatter by 0.1 to 0.3 eV. The shifts of metal–metal bonds in GaSe and InSe had the right sign and were 33% too small, but are too few for a test. No shift at a vacancy or a hydride was checked.", "series": "XPS shifts: single H atoms in oxygen vacancies in amorphous InGaZnO₄ (cooled at 3 K/ps)", "cell": {"name": "cell 8, site 166", "atoms_with_no_defect": "In24 Ga24 Zn24 O96", "side_Å": 12.8, "film's_density_g/cm³": 5.88}, "charge": "−1", "hydrogen_is": "H on metal", "metals_about_the_vacant_site_in_the_perfect_film": "In3", "atoms_within_4_Å_of_the_defect_or_described_below,_by_their_numbers_in_this_cell,_xyz_in_Å": "the vacant site: -1.03 0.88 0.79; H 167: 0.00 0.00 0.00; In 12: -1.97 -0.44 0.77; In 16: 0.54 1.60 -0.63; In 8: -1.95 2.20 2.09; O 130: 0.07 2.78 1.20; O 153: -0.59 -2.02 1.20; O 113: 1.67 0.38 -2.01; Zn 67: 1.98 -1.38 -1.18; O 165: 2.20 1.39 0.90; O 155: -1.17 1.33 -2.13; Ga 34: 1.03 -1.79 2.03; Ga 37: 1.20 1.74 2.46; O 146: -2.19 -1.40 -1.38; O 127: 0.92 -0.16 2.85; O 88: -0.39 1.94 3.61; O 72: -2.76 3.52 0.41; O 151: 2.28 -2.15 0.64; Zn 50: -0.79 -2.69 -1.59; Ga 39: -2.50 0.08 -2.49; Ga 27: -0.39 0.21 4.21; O 107: 1.08 -3.07 -1.69; O 157: -3.87 1.91 2.93; O 139: -2.04 -0.46 4.12; O 163: 0.05 3.61 -1.54; Zn 53: 0.48 0.35 -3.72; O 90: -4.10 0.75 -1.47; Ga 24: -1.62 4.31 -0.86; O 137: -3.26 -2.32 1.02", "about_this_form": ["Its H is bonded as at charge +1, and metals nearby trap the two further electrons. Except in Ga-rich films with no In, such forms nearly always lie over their site's form at +1 in HSE06, even with the Fermi level at the conduction edge."], "atoms": [{"line": "O 1s of atom 130", "is": "the most changed O within 4 Å", "neighbours_(and_how_many_O_each_metal_has)": "Ga at 1.86 Å (4 O), Ga at 1.99 Å (5 O), In at 2.23 Å (5 O), In at 2.28 Å (5 O)", "from_the_defect_Å": 2.23, "in_the_perfect_film": "Ga at 1.81 Å (4 O), Ga at 1.94 Å (5 O), In at 2.29 Å (6 O), In at 2.29 Å (6 O)", "moved_from_there_Å": 0.29, "initial-state_shift_in_r²SCAN_eV": 0.32, "of_which_the_change_from_the_perfect_film_eV": 0.55, "shift_with_the_hole_eV": {"r²SCAN": 0.33, "LAK": 0.33, "HSE06": 0.33}}, {"line": "In 3d of atom 16", "is": "the nearest metal to an H on metal", "neighbours": "O at 2.16, 2.23, 2.26, 2.27 and 2.29 Å; H at 1.80 Å; nearest metal Ga at 3.17 Å", "from_the_defect_Å": 1.8, "in_the_perfect_film": "O at 2.09, 2.18, 2.22, 2.25, 2.25 and 2.29 Å; nearest metal Ga at 3.10 Å", "moved_from_there_Å": 0.16, "initial-state_shift_in_r²SCAN_eV": 0.23, "of_which_the_change_from_the_perfect_film_eV": 0.11, "shift_with_the_hole_eV": {"r²SCAN": 0.01, "LAK": 0.03, "HSE06": 0.0}}, {"line": "In 3d of atom 12", "is": "a metal with a share of the trapped electrons", "neighbours": "O at 2.14, 2.29 and 2.37 Å; H at 2.16 Å; nearest metal In at 2.96 Å", "from_the_defect_Å": 1.62, "in_the_perfect_film": "O at 1.99, 2.10, 2.22, 2.34, 2.39 and 2.52 Å; nearest metal Ga at 3.10 Å", "moved_from_there_Å": 0.59, "s_electrons_gained_in_r²SCAN": 0.23, "initial-state_shift_in_r²SCAN_eV": 0.23, "of_which_the_change_from_the_perfect_film_eV": 0.1, "shift_with_the_hole_eV": {"r²SCAN": -0.37, "LAK": -0.35, "HSE06": -0.39}}, {"line": "In 3d of atom 8", "is": "a metal with a share of the trapped electrons", "neighbours": "O at 2.12, 2.19, 2.20, 2.28 and 2.28 Å; nearest metal In at 2.96 Å", "from_the_defect_Å": 2.07, "in_the_perfect_film": "O at 2.14, 2.15, 2.15, 2.18, 2.25 and 2.29 Å; nearest metal Ga at 3.10 Å", "moved_from_there_Å": 0.22, "s_electrons_gained_in_r²SCAN": 0.05, "initial-state_shift_in_r²SCAN_eV": -0.13, "of_which_the_change_from_the_perfect_film_eV": 0.31, "shift_with_the_hole_eV": {"r²SCAN": -0.55, "LAK": -0.6, "HSE06": -0.59}}], "other_atoms_within_4_Å": {"columns": "the atom (and its neighbours), its distance from the defect in Å, its initial-state shift in r²SCAN, and the change in that from the perfect film, in eV", "rows": ["O 153 (In2Ga, was In2GaZn) 2.42 -0.27 -0.17", "O 113 (In2Zn2) 2.64 0.28 -0.09", "Zn 67 (4 O) 2.68 0.56 0.08", "O 165 (InGa2) 2.76 -0.32 -0.12", "O 155 (InGa2Zn) 2.77 -0.45 -0.10", "Ga 34 (4 O) 2.89 -0.01 -0.01", "Ga 37 (5 O) 2.92 0.06 0.17", "O 146 (In2GaZn) 2.95 0.41 0.23", "O 127 (Ga3) 3.00 0.01 0.18", "O 88 (InGa2) 3.08 -0.55 0.03", "O 72 (In2GaZn) 3.17 0.24 0.02", "O 151 (InGa2Zn) 3.20 0.92 0.15", "Zn 50 (4 O) 3.23 0.50 0.14", "Ga 39 (5 O) 3.53 -0.07 -0.02", "Ga 27 (4 O) 3.55 -0.29 0.11", "O 107 (In2Zn2) 3.67 0.42 0.09", "O 157 (In2Zn2) 3.70 -0.53 -0.33", "O 139 (InGaZn) 3.73 -0.50 0.06", "O 163 (InGa2Zn) 3.74 0.51 0.04", "Zn 53 (5 O) 3.77 -0.16 0.11", "O 90 (In3Ga) 3.81 -0.26 -0.25", "Ga 24 (5 O) 3.85 0.12 0.07", "O 137 (In3Ga) 3.91 0.17 -0.35"]}, "initial-state_shifts_in_r²SCAN_of_the_cell's_95_O": {"mean_change_from_the_perfect_film_of_the_16_within_4_Å_eV": 0.0, "greatest_eV": {"here": 0.92, "at_the_same_sites_in_the_perfect_film": 0.76}, "number_over_+0.8_eV": {"here": 1, "at_the_same_sites_in_the_perfect_film": 0}}, "rough_addition_to_the_shifts_beside_the_defect_if_it_were_alone,_with_no_background_or_free_carriers,_as_a_point_charge_in_the_film's_calculated_static_permittivity_eV": -0.21, "mean_seconds_for_one_hole_on_16_vCPUs,_with_the_last_two_starting_from_r²SCAN's_orbitals": {"the start in PBEsol": 343, "r²SCAN": 604, "LAK": 700, "HSE06": 3215}, "run_times": ["r²SCAN ground state, with core levels and field gradients, in VASP, 2 runs (168 atoms): 799 to 887 s each on 16 vCPUs (AMD EPYC, Intel Xeon).", "single points with a core hole in r²SCAN, then LAK, then HSE06, in VASP, 4 runs (168 atoms): 3,869 to 5,648 s each on 16 vCPUs (AMD EPYC).", "LAK ground state, with core levels and field gradients, in VASP (168 atoms): 968 s on 16 vCPUs (Intel Xeon).", "HSE06 ground state, with core levels and field gradients, in VASP (168 atoms): 3,486 s on 16 vCPUs (AMD EPYC)."]}